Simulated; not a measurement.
{"material": "amorphous SiO₂/largely crystalline HfO₂ with an oxide layer of 75% Y and 25% Mo", "family": "dipole layers between amorphous silica and largely crystalline hafnia", "design": {"dopant": "Y", "codopant": "Mo", "share": 25}, "added_cations_1e14_per_cm2": {"Mo": 1.81, "Y": 5.44}, "method": "Learned potentials made this structure. NEP89 quenched the two films, and PET-MAD relaxed them, and then, with every mass set to 25 u, melted the middle of the stack at 5000 K, held it at 3200 K for 4.5 ps, cooled it to 1400 K in 9 ps and then to 100 K, and relaxed it. r²SCAN at 500 eV (PAW, Γ point, dipole correction) then relaxed it for up to 12 steps, towards 0.12 eV/Å. Atoms tagged 0 stayed where the potentials put them, and those tagged 2 moved as one body. The undoped stacks' and crystalline oxides' values were calculated beforehand in the DFT code, with the same PAW files. A threshold shift is the vacuum step of a blank, which is the same stack with a layer of HfO₂, less this stack's.", "check_against_measurements": "This method missed its check: for six elements, differences between mean shifts were 0.32 V off, where 0.25 was allowed and predicting no change gives 0.44. That supports a large change's direction, and not its size. The other quantities are unchecked. No measured shift was compared for Mo. Measured with Y alone, in other stacks: −0.14 V for 0.1 nm of its oxide, and −0.22 V for 0.7 nm (Zheng et al., IEEE Transactions on Electron Devices, 2022).", "limits": "There is no silicon channel, gate metal or fixed charge, and the layer was put at the interface by hand. The potentials have no explicit long-range electrostatics. PET-MAD's energies favour large dipoles more than r²SCAN's do, so it probably exaggerates differences between layers. The slab's free faces can set its gap. The melt's height is fixed by an assumed volume for each oxide, which the added thickness mostly repeats.", "note": "This is one small glass. Its step scatters from glass to glass by 0.6 to 1.2 V, depending on the layer, so only the mean of many is a prediction. A state's shares are as the DFT code divides it among the atoms, and another division would give other shares.", "zero_of_the_shifts": "The blank only adds HfO₂ to HfO₂, which should shift nothing, yet its vacuum step lies 0.26 ± 0.05 V from that of the stack with no layer, for an unknown cause. So the zero of these shifts is unsure by about that much, and those from the blank were mostly more negative than the measured ones.", "threshold_shift_of_all_cells_V": {"mean": -0.419, "standard_error": 0.08, "cells": 128, "mean_from_the_stack_with_no_layer": -0.154}, "r2SCAN": {"vacuum_step_hafnia_less_silica_eV": -1.844, "slab_gap_eV": 3.075, "highest_filled_state_shares": {"O": 0.94, "Si": 0.0, "Hf": 0.03, "Mo": 0.0, "Y": 0.02}, "lowest_empty_state_shares": {"O": 0.38, "Si": 0.01, "Hf": 0.0, "Mo": 0.57, "Y": 0.04}, "threshold_shift_V": 0.382, "largest_force_left_eV_per_angstrom": 0.059, "dopants": {"Mo": {"effective_coordination_number": 4.26, "oxygen_bond_angstrom": 1.799, "share_of_its_oxygens_on_Si": 0.22, "share_of_its_oxygens_on_Hf": 0.22}, "Y": {"effective_coordination_number": 5.49, "oxygen_bond_angstrom": 2.258, "share_of_its_oxygens_on_Si": 0.36, "share_of_its_oxygens_on_Hf": 0.48}}, "Si_O_Si_bridges": 43, "oxygens_on_one_Si": 10, "O_O_bonds": 0}, "structure_from_the_learned_potentials": {"cell_angstrom": [10.5, 10.5, 29.0], "elements": "O Si O O O O O O O O O O O Si Si Si O O Si Si O O O O Si Si O Si Si O Si O Si O O O O Si O Si Si O O O Si O O O O O Si O O O O O O O Si O Si O Si O O Si Si Si Si O O O Hf O O Hf Hf O O O O O O O O O O O O Hf O O O Hf O Hf O O O O O O Hf O Hf O O Hf Hf Hf O O Hf O O O Hf Hf O O O O Hf O Hf Hf O Hf O Hf O Hf O O Hf Hf O O O Hf O O O Hf O O Mo O Y O O Y O O O O Y O O Y O O O Y O Y Mo", "tags": "01100111000100001100110111110001100100111000001010010110000111100011001111121122222111212221111211212221112211212222112211212122112221122211121211111111111111111111111", "positions_angstrom": [[9.02, 7.674, 5.897], [8.81, 9.288, 11.905], [2.985, 7.604, 10.817], [6.569, 7.898, 8.507], [5.704, 0.952, 7.549], [7.274, 9.734, 12.331], [6.429, 6.255, 12.65], [2.46, 1.388, 9.945], [7.184, 9.766, 5.96], [5.627, 4.313, 5.331], [6.888, 3.154, 7.216], [0.712, 4.841, 12.231], [9.786, 10.264, 5.857], [10.114, 6.482, 6.235], [3.222, 9.884, 6.178], [6.782, 3.162, 5.588], [9.591, 8.53, 13.048], [7.234, 5.694, 15.227], [4.653, 4.762, 6.597], [9.652, 3.538, 5.872], [5.578, 5.998, 10.177], [1.66, 9.359, 9.485], [3.261, 10.345, 7.73], [6.012, 2.662, 9.571], [5.425, 5.399, 11.671], [1.846, 7.734, 9.651], [4.79, 9.259, 11.424], [0.816, 3.595, 13.313], [9.175, 4.836, 8.494], [6.327, 1.685, 5.097], [5.993, 0.391, 6.025], [6.737, 10.128, 9.817], [6.073, 10.182, 11.321], [0.166, 2.249, 5.73], [3.303, 5.57, 6.172], [8.956, 5.999, 11.826], [5.41, 5.811, 7.563], [2.508, 6.942, 6.59], [8.733, 1.034, 14.18], [6.342, 2.473, 11.151], [7.672, 8.944, 9.19], [2.224, 7.022, 8.182], [3.272, 8.268, 6.097], [9.987, 6.098, 7.827], [8.67, 9.215, 6.388], [1.891, 0.118, 5.556], [8.609, 8.518, 10.464], [4.352, 3.371, 7.434], [7.853, 2.145, 11.649], [10.084, 5.055, 5.425], [0.534, 0.724, 6.26], [9.91, 4.531, 9.903], [1.067, 7.062, 5.878], [2.177, 2.765, 13.156], [5.888, 3.86, 11.801], [8.748, 9.251, 8.009], [8.274, 3.358, 5.016], [9.363, 3.619, 7.455], [5.638, 2.512, 8.022], [3.972, 5.454, 12.364], [8.972, 1.51, 12.661], [3.912, 7.81, 13.374], [10.355, 5.595, 11.071], [4.597, 10.316, 5.457], [0.81, 0.624, 7.889], [6.348, 6.304, 8.763], [3.597, 6.263, 13.735], [3.442, 8.61, 12.025], [2.168, 0.381, 8.779], [7.698, 5.417, 8.758], [9.629, 0.249, 11.758], [0.621, 6.855, 10.358], [0.129, 7.727, 17.923], [4.596, 0.33, 15.024], [7.349, 8.961, 20.361], [2.038, 0.863, 23.551], [1.973, 10.202, 19.831], [0.389, 6.274, 19.573], [3.787, 7.262, 23.983], [3.787, 10.069, 23.924], [7.286, 10.071, 23.931], [7.289, 2.013, 23.982], [3.788, 4.82, 23.929], [0.21, 0.99, 20.23], [7.469, 3.733, 20.232], [3.892, 6.283, 20.138], [9.028, 4.866, 21.975], [5.612, 3.457, 18.526], [9.037, 7.588, 22.168], [9.037, 0.866, 23.554], [5.536, 10.114, 21.97], [3.809, 3.349, 16.635], [8.222, 3.963, 13.576], [5.424, 10.358, 19.869], [1.956, 8.651, 18.416], [2.038, 6.114, 23.556], [0.465, 6.332, 16.546], [7.452, 3.283, 16.602], [9.027, 10.115, 21.97], [0.187, 9.008, 20.258], [7.286, 4.822, 23.937], [5.537, 4.866, 21.974], [5.539, 0.865, 23.555], [3.716, 3.726, 20.182], [5.539, 5.036, 19.879], [3.728, 8.958, 20.265], [3.788, 2.01, 23.981], [0.288, 3.451, 22.456], [0.331, 2.364, 18.827], [2.128, 5.148, 19.763], [2.035, 4.862, 21.973], [8.753, 6.367, 18.048], [3.79, 8.7, 22.453], [2.038, 2.336, 22.164], [5.538, 7.587, 22.17], [2.035, 10.111, 21.968], [3.8, 7.658, 18.537], [9.149, 5.187, 19.854], [0.286, 10.07, 23.921], [0.289, 7.262, 23.981], [10.444, 8.976, 16.18], [8.864, 8.936, 18.274], [0.288, 8.699, 22.452], [5.595, 8.836, 18.515], [7.288, 3.456, 22.458], [9.03, 10.257, 19.845], [7.289, 7.264, 23.984], [3.788, 3.451, 22.455], [0.299, 3.773, 20.369], [7.54, 2.626, 18.478], [0.29, 2.011, 23.98], [9.036, 6.116, 23.559], [5.54, 2.338, 22.17], [7.304, 6.246, 20.19], [7.255, 7.624, 18.751], [5.539, 6.115, 23.56], [9.038, 2.339, 22.168], [0.287, 4.82, 23.927], [3.783, 0.986, 20.026], [3.625, 2.454, 18.419], [1.828, 3.687, 18.3], [2.038, 7.585, 22.166], [2.751, 6.047, 17.948], [7.287, 8.705, 22.456], [10.298, 2.466, 12.607], [2.287, 9.624, 12.508], [8.007, 5.641, 13.458], [1.918, 1.143, 18.297], [5.649, 4.595, 16.408], [5.509, 1.174, 11.628], [4.93, 0.774, 17.775], [0.508, 7.753, 14.443], [9.459, 6.257, 14.391], [5.676, 6.245, 18.135], [6.855, 9.639, 16.191], [9.218, 1.196, 18.026], [2.246, 4.885, 16.07], [9.322, 3.785, 18.328], [7.162, 0.927, 19.6], [8.876, 10.46, 16.051], [0.45, 3.916, 14.892], [4.26, 5.605, 15.06], [2.04, 6.209, 14.182], [9.169, 4.865, 16.167], [4.019, 8.578, 16.554], [1.619, 1.077, 11.9], [5.097, 10.006, 16.399]]}, "structure_after_r2SCAN": {"cell_angstrom": [10.5, 10.5, 29.0], "elements": "O Si O O O O O O O O O O O Si Si Si O O Si Si O O O O Si Si O Si Si O Si O Si O O O O Si O Si Si O O O Si O O O O O Si O O O O O O O Si O Si O Si O O Si Si Si Si O O O Hf O O Hf Hf O O O O O O O O O O O O Hf O O O Hf O Hf O O O O O O Hf O Hf O O Hf Hf Hf O O Hf O O O Hf Hf O O O O Hf O Hf Hf O Hf O Hf O Hf O O Hf Hf O O O Hf O O O Hf O O Mo O Y O O Y O O O O Y O O Y O O O Y O Y Mo", "tags": "01100111000100001100110111110001100100111000001010010110000111100011001111121122222111212221111211212221112211212222112211212122112221122211121211111111111111111111111", "positions_angstrom": [[9.02, 7.674, 5.897], [8.683, 9.371, 11.913], [3.095, 7.617, 10.723], [6.569, 7.898, 8.507], [5.704, 0.952, 7.549], [7.129, 9.767, 12.291], [6.547, 6.384, 12.514], [2.496, 1.408, 9.92], [7.184, 9.766, 5.96], [5.627, 4.313, 5.331], [6.888, 3.154, 7.216], [0.843, 4.854, 12.058], [9.786, 10.264, 5.857], [10.114, 6.482, 6.235], [3.222, 9.884, 6.178], [6.782, 3.162, 5.588], [9.372, 8.806, 13.247], [7.45, 5.86, 15.026], [4.653, 4.762, 6.597], [9.652, 3.538, 5.872], [5.561, 6.022, 10.127], [1.694, 9.395, 9.532], [3.261, 10.345, 7.73], [5.98, 2.739, 9.556], [5.552, 5.452, 11.614], [1.906, 7.763, 9.616], [4.532, 9.646, 11.339], [0.976, 3.561, 13.046], [9.175, 4.836, 8.494], [6.327, 1.685, 5.097], [5.993, 0.391, 6.025], [6.678, 10.149, 9.783], [5.99, 10.309, 11.266], [0.166, 2.249, 5.73], [3.303, 5.57, 6.172], [9.061, 6.127, 11.637], [5.41, 5.811, 7.563], [2.508, 6.942, 6.59], [8.804, 1.188, 13.92], [6.455, 2.578, 11.084], [7.649, 8.962, 9.186], [2.224, 7.022, 8.182], [3.272, 8.268, 6.097], [9.987, 6.098, 7.827], [8.67, 9.215, 6.388], [1.891, 0.118, 5.556], [8.537, 8.538, 10.502], [4.352, 3.371, 7.434], [8.008, 2.26, 11.383], [10.084, 5.055, 5.425], [0.534, 0.724, 6.26], [9.975, 4.519, 9.853], [1.067, 7.062, 5.878], [2.335, 2.718, 12.93], [6.106, 3.958, 11.795], [8.748, 9.251, 8.009], [8.274, 3.358, 5.016], [9.363, 3.619, 7.455], [5.638, 2.512, 8.022], [4.08, 5.444, 12.231], [9.083, 1.598, 12.405], [4.189, 7.853, 13.169], [10.445, 5.62, 10.955], [4.597, 10.316, 5.457], [0.81, 0.624, 7.889], [6.348, 6.304, 8.763], [3.774, 6.334, 13.549], [3.452, 8.621, 11.948], [2.168, 0.381, 8.779], [7.698, 5.417, 8.758], [9.587, 0.233, 11.581], [0.689, 6.924, 10.33], [0.351, 7.712, 17.526], [4.68, 0.186, 14.47], [7.577, 8.894, 19.829], [2.275, 0.798, 23.015], [2.219, 10.148, 19.294], [0.633, 6.196, 19.15], [4.024, 7.197, 23.447], [4.024, 10.004, 23.388], [7.523, 10.006, 23.395], [7.526, 1.948, 23.446], [4.025, 4.755, 23.393], [0.447, 0.899, 19.695], [7.704, 3.663, 19.711], [4.128, 6.218, 19.682], [9.264, 4.801, 21.439], [5.829, 3.371, 18.031], [9.273, 7.523, 21.632], [9.274, 0.801, 23.018], [5.773, 10.049, 21.434], [4.035, 3.255, 16.125], [8.427, 4.077, 13.384], [5.654, 10.287, 19.33], [2.219, 8.571, 17.956], [2.275, 6.049, 23.02], [0.708, 6.271, 16.23], [7.683, 3.294, 16.138], [9.263, 10.05, 21.433], [0.37, 8.915, 19.656], [7.522, 4.757, 23.401], [5.773, 4.801, 21.438], [5.776, 0.8, 23.019], [3.943, 3.648, 19.67], [5.756, 4.965, 19.371], [3.987, 8.896, 19.756], [4.024, 1.945, 23.445], [0.525, 3.386, 21.92], [0.556, 2.275, 18.295], [2.354, 5.068, 19.272], [2.272, 4.797, 21.437], [9.005, 6.322, 17.635], [4.026, 8.635, 21.916], [2.275, 2.27, 21.628], [5.775, 7.522, 21.634], [2.272, 10.046, 21.432], [4.043, 7.579, 18.058], [9.384, 5.126, 19.36], [0.522, 10.005, 23.385], [0.525, 7.197, 23.445], [10.79, 8.965, 15.822], [9.01, 8.895, 17.699], [0.525, 8.634, 21.915], [5.823, 8.773, 17.971], [7.524, 3.391, 21.922], [9.23, 10.203, 19.281], [7.526, 7.199, 23.448], [4.025, 3.386, 21.919], [0.542, 3.675, 19.847], [7.784, 2.56, 17.962], [0.526, 1.946, 23.444], [9.273, 6.051, 23.023], [5.777, 2.273, 21.633], [7.513, 6.178, 19.707], [7.462, 7.541, 18.249], [5.776, 6.05, 23.023], [9.275, 2.274, 21.631], [0.523, 4.755, 23.39], [4.015, 0.911, 19.498], [3.851, 2.38, 17.893], [2.05, 3.61, 17.784], [2.274, 7.52, 21.63], [3.017, 5.953, 17.512], [7.524, 8.64, 21.919], [10.484, 2.43, 12.311], [2.121, 9.345, 12.569], [8.16, 5.762, 13.283], [2.154, 1.063, 17.769], [5.864, 4.511, 15.967], [5.624, 1.334, 11.656], [5.137, 0.685, 17.22], [0.748, 7.864, 14.049], [9.692, 6.339, 14.098], [5.893, 6.173, 17.662], [6.969, 9.495, 15.585], [9.42, 1.121, 17.529], [2.439, 4.822, 15.711], [9.562, 3.72, 17.841], [7.37, 0.865, 19.089], [9.028, 10.198, 15.458], [0.623, 3.863, 14.611], [4.444, 5.679, 14.844], [2.215, 6.278, 13.916], [9.415, 4.857, 15.802], [4.166, 8.486, 16.073], [1.762, 0.963, 11.842], [5.24, 9.9, 15.851]]}, "run_times": ["melt and quench of 2 cells with the learned potential PET-MAD, 64 runs (167 atoms): 3,238 to 5,527 s each on 4 vCPUs (AMD EPYC, Intel Xeon).", "r²SCAN relaxation, 128 runs (167 atoms): 131 to 953 s each on 16 vCPUs (AMD EPYC, Intel Xeon).", "HSE06 single point, 4 runs (167 atoms): 482 to 805 s each on 16 vCPUs (AMD EPYC, Intel Xeon)."]}